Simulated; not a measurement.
{"series": "Pt on Ta's site in different crystals", "what_changes": "the host, in order of its band gap", "about": "These values are gathered from the members' own records, and the series may have further members that aren't given here. A pair of members is compared in the methods that have both. The methods disagree on it if two put it in opposite orders, each by more than any stated margin, and it's otherwise too close to tell if one is within that margin. Signs are counted likewise. A percentage is null where the mean size is within the margin. Agreement between methods doesn't show that they're right.", "quantities": [{"quantity": "the donor level, at which it stops being positive, in eV below the conduction-band bottom", "methods_and_checks": ["Each member is one guest atom in a supercell at one k-point, corrected for the cell's size, and usually by a larger cell in r²SCAN, which in narrow gaps has four. With VASP its structures were searched for in PBEsol and relaxed in r²SCAN, with rVV10 where that is named. The hybrids HSE06 and DD-RSH-CAM, in our DFT code, start mainly from those and from each other's, and r²SCAN's levels are set against HSE06's band edges, so the three aren't independent. Spin–orbit coupling is left out. Where an element has several sites, members may be on different ones. A value that isn't settled is left out, and the members' own records have further doubts. On 104 measured levels r²SCAN was 14% of the gap off on average, which passed our mark. It missed on 3d metals on a site and in Ge. On 105 measured levels HSE06 was 13% of the gap off on average, which passed our mark. It missed on 3d metals on a site, on interstitials and in Ge. On 98 measured levels DD-RSH-CAM was 16% of the gap off on average, which passed our mark. It missed on 3d metals on a site, on interstitials, in Ge, on single acceptors, on interstitial hydrogen and on 3d metals. The tests of the method as it's run here weren't blind: the calculation, and our rules for which values count, were refined after results on those cases had been seen, though nothing was fitted to them. In earlier blind tests against measurement, all three passed our mark on hydrogen and missed it on single donors, and r²SCAN passed it on 3d metals and missed it on single acceptors. A level in the gap is never negative, so the tally of signs says nothing here."], "members": [{"member": "Ta3N5 (Cmcm)", "note": "It is (+3/−1) in each method.", "r²SCAN": 1.34, "HSE06": 1.25, "DD-RSH-CAM": 1.19}, {"member": "SrBi2Ta2O9 (Cmc2_1)", "note": "It isn't settled in DD-RSH-CAM. It has no larger supercell.", "r²SCAN": 2.73, "HSE06": 3.06}, {"member": "Ta2O5 (C2/c)", "note": "It is (+2/0) in HSE06. It has no larger supercell.", "r²SCAN": 3.57, "HSE06": 3.93, "DD-RSH-CAM": 3.91}, {"member": "LiTaO3 (R3c)", "r²SCAN": 3.92, "HSE06": 4.09, "DD-RSH-CAM": 4.29}], "agreement": {"margin": 0.05, "all methods": {"on_each_member's_sign": {"agree": 4, "disagree": 0}, "on_each_pair's_order": {"agree": 6, "disagree": 0}}, "HSE06 against r²SCAN": {"on_each_member's_sign": {"agree": 4, "disagree": 0}, "on_each_pair's_order": {"agree": 6, "disagree": 0}, "mean_difference": 0.193, "mean_absolute_difference_as_percent_of_the_mean_size": 8.2, "mean_absolute_difference_in_changes_between_members_as_percent_of_their_mean_size": 17.6}, "DD-RSH-CAM against r²SCAN": {"on_each_member's_sign": {"agree": 3, "disagree": 0}, "on_each_pair's_order": {"agree": 3, "disagree": 0}, "mean_difference": 0.187, "mean_absolute_difference_as_percent_of_the_mean_size": 9.7, "mean_absolute_difference_in_changes_between_members_as_percent_of_their_mean_size": 20.2}}}, {"quantity": "the acceptor level, at which it turns negative, in eV above the valence-band top", "methods_and_checks": ["Each member is one guest atom in a supercell at one k-point, corrected for the cell's size, and usually by a larger cell in r²SCAN, which in narrow gaps has four. With VASP its structures were searched for in PBEsol and relaxed in r²SCAN, with rVV10 where that is named. The hybrids HSE06 and DD-RSH-CAM, in our DFT code, start mainly from those and from each other's, and r²SCAN's levels are set against HSE06's band edges, so the three aren't independent. Spin–orbit coupling is left out. Where an element has several sites, members may be on different ones. A value that isn't settled is left out, and the members' own records have further doubts. On 104 measured levels r²SCAN was 14% of the gap off on average, which passed our mark. It missed on 3d metals on a site and in Ge. On 105 measured levels HSE06 was 13% of the gap off on average, which passed our mark. It missed on 3d metals on a site, on interstitials and in Ge. On 98 measured levels DD-RSH-CAM was 16% of the gap off on average, which passed our mark. It missed on 3d metals on a site, on interstitials, in Ge, on single acceptors, on interstitial hydrogen and on 3d metals. The tests of the method as it's run here weren't blind: the calculation, and our rules for which values count, were refined after results on those cases had been seen, though nothing was fitted to them. In earlier blind tests against measurement, all three passed our mark on hydrogen and missed it on single donors, and r²SCAN passed it on 3d metals and missed it on single acceptors. A level in the gap is never negative, so the tally of signs says nothing here."], "members": [{"member": "Ta3N5 (Cmcm)", "note": "It is (+3/−1) in each method.", "r²SCAN": 0.93, "HSE06": 1.02, "DD-RSH-CAM": 1.12}, {"member": "SrBi2Ta2O9 (Cmc2_1)", "note": "It isn't settled in DD-RSH-CAM. It has no larger supercell.", "r²SCAN": 1.22, "HSE06": 0.99}, {"member": "Ta2O5 (C2/c)", "note": "It has no larger supercell.", "r²SCAN": 1.52, "HSE06": 1.42, "DD-RSH-CAM": 2.23}, {"member": "LiTaO3 (R3c)", "r²SCAN": 1.81, "HSE06": 1.52, "DD-RSH-CAM": 2.37}], "agreement": {"margin": 0.05, "all methods": {"on_each_member's_sign": {"agree": 4, "disagree": 0}, "on_each_pair's_order": {"agree": 5, "disagree": 0, "too_close_to_tell": 1}}, "HSE06 against r²SCAN": {"on_each_member's_sign": {"agree": 4, "disagree": 0}, "on_each_pair's_order": {"agree": 5, "disagree": 0, "too_close_to_tell": 1}, "mean_difference": -0.133, "mean_absolute_difference_as_percent_of_the_mean_size": 13.0, "mean_absolute_difference_in_changes_between_members_as_percent_of_their_mean_size": 43.2}, "DD-RSH-CAM against r²SCAN": {"on_each_member's_sign": {"agree": 3, "disagree": 0}, "on_each_pair's_order": {"agree": 3, "disagree": 0}, "mean_difference": 0.487, "mean_absolute_difference_as_percent_of_the_mean_size": 34.3, "mean_absolute_difference_in_changes_between_members_as_percent_of_their_mean_size": 59.1}}}, {"quantity": "formation energy from the elements at 0 K, with the Fermi level in mid-gap, in eV", "methods_and_checks": ["The guest comes from its element at 0 K, and any atom that it replaces returns to its own, so no compound limits their chemical potentials. The Fermi level is in the middle of HSE06's gap, and each method has its own lowest charge there. The elements have r²SCAN's structures and magnetic orders in each method, but for weak moments and moves worth under 0.05 eV, and any change that r²SCAN found in a larger supercell is added in each. Unless it's noted otherwise, the r²SCAN and rev-vdW-DF2 values are VASP's, shifted by our DFT code's difference from it on single points in r²SCAN. The HSE06 value comes from the same code and supercells as its levels, with no dispersion forces. The rev-vdW-DF2 value comes from single points in VASP on r²SCAN's structures and spins, at each charge within 0.5 eV of the lowest in r²SCAN. HSE06's and rev-vdW-DF2's formation energies haven't been checked against measurements."], "members": [{"member": "Ta3N5 (Cmcm)", "note": "HSE06's value rests on elemental Pt and Ta, and a hybrid is poorly suited to a metal with partly filled d bands.", "r²SCAN": 7.29, "HSE06": 7.26, "rev-vdW-DF2": 6.84}, {"member": "SrBi2Ta2O9 (Cmc2_1)", "note": "HSE06's value rests on elemental Pt and Ta, and a hybrid is poorly suited to a metal with partly filled d bands. It has no larger supercell.", "r²SCAN": 9.51, "HSE06": 9.41, "rev-vdW-DF2": 9.07}, {"member": "Ta2O5 (C2/c)", "note": "HSE06's value rests on elemental Pt and Ta, and a hybrid is poorly suited to a metal with partly filled d bands. It has no larger supercell.", "r²SCAN": 9.45, "HSE06": 9.36, "rev-vdW-DF2": 9.02}, {"member": "LiTaO3 (R3c)", "note": "HSE06's value rests on elemental Pt and Ta, and a hybrid is poorly suited to a metal with partly filled d bands.", "r²SCAN": 9.5, "HSE06": 9.4, "rev-vdW-DF2": 9.09}], "agreement": {"margin": 0.1, "all methods": {"on_each_member's_sign": {"agree": 4, "disagree": 0}, "on_each_pair's_order": {"agree": 3, "disagree": 0, "too_close_to_tell": 3}}, "HSE06 against r²SCAN": {"on_each_member's_sign": {"agree": 4, "disagree": 0}, "on_each_pair's_order": {"agree": 3, "disagree": 0, "too_close_to_tell": 3}, "mean_difference": -0.08, "mean_absolute_difference_as_percent_of_the_mean_size": 0.9, "mean_absolute_difference_in_changes_between_members_as_percent_of_their_mean_size": 3.3}, "rev-vdW-DF2 against r²SCAN": {"on_each_member's_sign": {"agree": 4, "disagree": 0}, "on_each_pair's_order": {"agree": 3, "disagree": 0, "too_close_to_tell": 3}, "mean_difference": -0.432, "mean_absolute_difference_as_percent_of_the_mean_size": 4.8, "mean_absolute_difference_in_changes_between_members_as_percent_of_their_mean_size": 1.9}}}]}